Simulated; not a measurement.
{"formula": "Ac2MgGeO6", "space_group": "P4/mmm", "property": "orbital make-up of the electronic states", "method": {"name": "r²SCAN, with Löwdin's projections of the states", "program": "our DFT code", "known_error": "In our tests on 61 crystals, our DFT code and VASP agreed within 0.05 eV on a centre and 1 point on a share nine times in ten, but another choice of orbitals often changes a share by 10 to 60% of itself, and typically moves a centre by 0.1 eV, or by 0.3 for an early metal's d and 0.7 for a metal's p."}, "notes": ["Our DFT code projects the states on free atoms' orbitals, made orthogonal by Löwdin's method, and our own script averages over energy, so counts and shares are approximate.", "A shell's centre is the mean energy of the middle 80% of its filled states, over all its element's atoms, and its marks are the means around their 10% and 90% points. Its count includes its share of the bonds, so a formally empty shell has one too.", "What a shell has below the lowest energy that is counted, as in the 2s bands of N, O and F, is left out, so its count can be short.", "Energies are from the valence-band top, and states are counted down to −12 eV, or −17 for Ge 4s. A shell may have gaps between its marks, so its centre is a mean and needn't be a level. Weight in a distant band can pull a mark far out, and the centre too.", "The shares of the highest filled and the lowest empty state are means over any states that are degenerate with them. Those within 0.3 eV can differ, since a flatter band nearby can outweigh that state.", "The rest of the states lies in shells that aren't named, such as most elements' outer s, or in no orbital, as between the atoms. Most metals' empty p shells aren't projected on, so their neighbours' counts and shares take in part of that weight.", "The d shell of Ac is wide enough to take in part of the neighbours' states, so its weight in the filled states can be too high.", "The f shell of Ac is empty in the free atom, so its count is mixed in from other states, and its weight in the filled states depends much on the projection.", "The values leave out spin–orbit coupling.", "The remaining notes are on the crystal's structure and ground state.", "The gap in r²SCAN is typically 20 to 30% too narrow, by our tests."], "caution": "The crystal's structure or ground state is in some doubt; see the notes after the results.", "values": {"filled_shells": {"Ac 6d": {"electrons_per_atom": 1.1, "centre_eV": -2.49, "lower_mark_eV": -4.6, "upper_mark_eV": -1.0}, "Ac 5f": {"electrons_per_atom": 0.4, "centre_eV": -2.13, "lower_mark_eV": -5.5, "upper_mark_eV": -0.6}, "Ge 4s": {"electrons_per_atom": 0.5, "centre_eV": -7.54, "lower_mark_eV": -8.5, "upper_mark_eV": -4.9}, "Ge 4p": {"electrons_per_atom": 0.9, "centre_eV": -4.6, "lower_mark_eV": -6.2, "upper_mark_eV": -2.6}, "O 2p": {"electrons_per_atom": 4.9, "centre_eV": -2.06, "lower_mark_eV": -4.8, "upper_mark_eV": -0.5}}, "shares_within_0.3_eV_of_the_valence_band_top_percent": {"O 2p": 93, "Ac 5f": 3, "Ac 6d": 1, "the rest": 3}, "shares_within_0.3_eV_of_the_conduction_band_bottom_percent": {"Ac 6d": 84, "Ge 4s": 2, "O 2p": 2, "Ac 5f": 1, "the rest": 10}, "shares_of_the_highest_filled_state_percent": {"O 2p": 95, "Ac 5f": 1, "the rest": 4}, "shares_of_the_lowest_empty_state_percent": {"Ac 6d": 91, "O 2p": 1, "the rest": 8}}, "structure": {"cell": {"a": 5.556, "c": 3.98}, "sites": [["Mg", "1a", 0, 0, 0], ["Ac", "2e", 0, 0.5, 0.5], ["Ge", "1c", 0.5, 0.5, 0], ["O", "1b", 0, 0, 0.5], ["O", "1d", 0.5, 0.5, 0.5], ["O", "4j", 0.2638, 0.2638, 0]], "relaxed_in": "r²SCAN", "starting_structure": "a calculated one from the Alexandria database"}, "ground_state": {"method": "r²SCAN", "program": "our DFT code", "energy_above_hull_meV_per_atom": 32, "magnetic_order": "none"}, "notes_on_the_results": {"notes": ["The remaining notes are on the crystal's structure and ground state.", "The crystal lies 32 meV per atom above another structure of this formula, one from our own calculations in space group Fm-3m."]}, "run_times": {"this_property": ["Our DFT code, r²SCAN single point with density of states (10 atoms, 175 k-points, 1,400-point k-mesh for the density of states): 17 s on 16 vCPUs (Intel Xeon)."]}}